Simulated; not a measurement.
{"formula": "SnP2S6", "space_group": "R3", "property": "the gap in a hybrid made for molecules, with unscreened exchange at long range", "method": {"name": "a long-range corrected hybrid, starting from the crystal as relaxed in r²SCAN+rVV10", "program": "dft", "settings": {"hybrid": "LC-wPBE"}, "run_in": "LC-ωPBE", "as_run": ["The DFT code calculated the crystal as relaxed in r²SCAN+rVV10, with no atom moved, in LC-ωPBE, which has no exact exchange at short range and 100% at long range, on PBE."], "in_general": "CAM-B3LYP (Yanai et al., 2004) and LC-ωPBE (Vydrov and Scuseria, 2006) lack a crystal's screening. Spin–orbit coupling and zero-point motion are left out. Allowing for those, in our tests CAM-B3LYP's gaps were 1 to 3 eV too wide in semiconductors and main-group oxides, and LC-ωPBE's 4 to 5, reaching 5 and 7 with partly filled d shells. CAM-B3LYP was within about 1 eV in alkali halides and alkaline-earth fluorides. The DFT code gives the levels and the moments. Our own scripts find the band edges, taking levels between the k-mesh's points from a like hybrid of shorter range."}, "notes": ["The DFT code calculated the crystal as relaxed in r²SCAN+rVV10, with no atom moved, in LC-ωPBE, which has no exact exchange at short range and 100% at long range, on PBE."], "values": {"band_gap_by_LC-ωPBE_in_eV": 7.01}, "structure": {"cell": {"a": 6.017, "c": 19.484}, "sites": [["Sn", "3a", 0, 0, 0], ["P", "3a", 0, 0, 0.2757], ["P", "3a", 0, 0, 0.3896], ["S", "9b", 0.0122, 0.3393, 0.0845], ["S", "9b", 0.0132, 0.676, 0.9148]], "relaxed_in": "r²SCAN+rVV10", "starting_structure": "a calculated one from the Materials Project"}, "notes_on_the_results": {"notes": ["Band gap (LC-ωPBE): 7.01 eV, indirect, from a point near k = (0.66, −0.35, 0.21) to Γ. The least direct gap is 7.24 eV, at a point near k = (0.66, −0.35, 0.21). r²SCAN+rVV10's own gap is 1.56 eV, and its least direct gap is 1.73 eV. Here k is in the reciprocal axes of the conventional cell."]}, "run_times": {"this_calculation": ["LC-ωPBE single point (9 atoms, 4×4×4 k-mesh): 24 s on 16 vCPUs (AMD EPYC).", "The DFT code, double-range-separated hybrid single point with band energies (9 atoms, 4×4×4 k-mesh, bands at 4 k-points): 42 s on 16 vCPUs (AMD EPYC).", "Together these used 18 vCPU-minutes."]}}